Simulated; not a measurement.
{"formula": "KBr", "space_group": "Fm-3m", "property": "the optical frequencies, with the atoms that move in each", "method": {"name": "lattice dynamics at Γ, starting from the crystal as relaxed in vdW-DF2", "program": "VASP 6.6.1", "run_in": "vdW-DF2", "as_run": ["VASP calculated the vibrations at Γ from displacements in vdW-DF2, for the relaxed crystal."], "in_general": "The harmonic frequencies at the zone centre of the primitive cell are calculated in the ground state's own method and magnetic order, for a metal or an insulator. They leave out the longitudinal shift, anharmonicity and the rest of the zone, so they can't show that a crystal is stable. Against 15 or more crystals' measurements, r²SCAN's and HSE06's highest frequency was typically 2 or 3% off, more if soft. Our DFT code gives the force constants, or VASP the forces on displaced atoms, from which our own scripts take them. The scripts impose the crystal's symmetry and the acoustic sum rule, and find the modes."}, "notes": ["VASP calculated the vibrations at Γ from displacements in vdW-DF2, for the relaxed crystal."], "values": {"lowest_optical_vibration_at_Γ_in_cm⁻¹": 116, "highest_vibration_at_Γ_without_the_longitudinal_shift_in_cm⁻¹": 116}, "structure": {"cell": {"a": 6.681}, "sites": [["K", "4a", 0, 0, 0], ["Br", "4b", 0.5, 0.5, 0.5]], "relaxed_in": "vdW-DF2", "starting_structure": "a measured one from the Crystallography Open Database"}, "notes_on_the_results": {"notes": ["Optical vibrations at Γ in cm⁻¹: 116 (×3). Its kinetic energy is 67% K and 33% Br. In a polar crystal these are the transverse frequencies.", "Each element's frequency in cm⁻¹, if one of its atoms moved in every primitive cell, all in step, with the other atoms held, as a root mean square over sites and directions: K 95 and Br 67. The root mean square of all the frequencies at Γ, with the three acoustic ones as zero, is 82 cm⁻¹."]}, "run_times": {"this_calculation": ["VASP, vdW-DF2 forces in one displaced cell for Γ phonons, 2 runs (2 atoms, 5×5×5 k-mesh): 20 to 23 s each on 16 vCPUs."]}}